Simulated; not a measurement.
{"formula": "GaSe", "space_group": "C2/m", "property": "point defect", "of": {"defect": "interstitial H"}, "method": {"name": "HSE06 supercell at one k-point, with the atoms held where r²SCAN+rVV10 left them after a search in PBEsol, and corrected for its size", "program": "VASP 6.6.1, with our DFT code for the band gap and the permittivities, and pydefect 0.10.1 for the correction", "known_error": "Hydrogen's levels were 0.09 eV from measured ones on average in eight semiconductors."}, "notes": ["Charges from +1 to −1 were calculated, in a supercell of 48 atoms whose images lie 10.0 Å apart. There, at one mean-value k-point, away from Γ, VASP relaxed 14 defect structures with PBEsol, and then, with r²SCAN+rVV10, the best at each charge that the defect held. A relaxation stops, often at its first step in the second functional, once it is predicted to gain under 4 meV more in the first or 8 meV in the second, and that gain is counted. One that runs out of steps may have up to 50 meV left. The size correction (after Kumagai and Oba) uses a static permittivity of 6.2 to 11.2 by axis.", "Only its likeliest places were calculated, so a lower one may have been missed. Only the nearest neighbours are listed, so longer bonds may be left out.", "The remaining notes are on the crystal's structure and ground state.", "The gap in r²SCAN+rVV10 is typically 20 to 30% too narrow, by our tests."], "values": {"host_band_gap_eV": 2.15, "stable_charges": [1, -1], "transition_levels": [{"charges": "+1/-1", "above_valence_band_eV": 1.45, "below_conduction_band_eV": 0.71}]}, "structure": {"cell": {"a": 16.601, "b": 3.757, "c": 9.818, "beta": 104.74}, "sites": [["Ga", "4i", 0.0665, 0, 0.0876], ["Ga", "4i", 0.2539, 0, 0.699], ["Ga", "4i", 0.3623, 0, 0.5754], ["Se", "4i", 0.0441, 0, 0.3296], ["Se", "4i", 0.3438, 0, 0.3202], ["Se", "4i", 0.3423, 0, 0.9418]], "relaxed_in": "r²SCAN+rVV10", "starting_structure": "a calculated one from the Alexandria database"}, "ground_state": {"method": "r²SCAN+rVV10", "program": "our DFT code", "energy_above_hull_meV_per_atom": 17, "magnetic_order": "none"}, "notes_on_the_results": {"notes": ["VASP then ran HSE06 on three of the defect's structures and on the perfect cell, with the atoms held. Those are the states that were stable in r²SCAN or might become so, and the hybrid hasn't tested any other charge. The valence-band top is the perfect cell's highest level, moved by r²SCAN's step from its k-point to the true top, and the gap of 2.2 eV is HSE06's by our DFT code.", "As the Fermi level rises through the gap, the defect's charge goes from +1 to −1. (+1/−1) lies 1.45 eV above the valence-band top and 0.71 eV below the conduction-band bottom. It takes more than one electron at once (negative U), and there the charge 0 lies 0.55 eV higher.", "Counting from the valence-band top, the study from r²SCAN+rVV10's energies, in the same gap, has (+1/−1) at 1.30 eV.", "At a charge of +1, it has 2 Ga at 1.66 Å. At a charge of −1, it has 3 Ga at 1.80 to 1.97 Å.", "The remaining notes are on the crystal's structure and ground state.", "The crystal lies 17 meV per atom above another structure of this formula, a measured one (COD 2105478) in space group P-6m2."]}, "run_times": {"this_property": ["Our DFT code, r²SCAN single point, 2 runs (12 atoms): 20 s (36 k-points) and 36 s (144 k-points) on 4 vCPUs (AMD EPYC).", "Our DFT code, r²SCAN single point with band energies (12 atoms, 36 k-points, bands at 61 k-points): 8 s on 16 vCPUs (AMD EPYC).", "Our DFT code, r²SCAN single point with band energies (12 atoms, 36 k-points, bands at 5 k-points): 16 s on 4 vCPUs (AMD EPYC).", "Our DFT code, HSE06 single point with band energies (12 atoms, 36 k-points, bands at 3 k-points): 1.9 min on 16 vCPUs (Intel Xeon).", "Our DFT code, r²SCAN single point with band energies (12 atoms, 60 k-points, bands at 4 k-points): 12 s on 4 vCPUs (Intel Xeon).", "Our DFT code, r²SCAN DFPT Γ-point phonons, permittivity and Born charges with their ground state (12 atoms, 60 k-points, further k-points of its own for the field's response): 95 s on 16 vCPUs (Intel Xeon).", "pydefect, finite-size charge corrections, 16 runs: 2 to 3 s each on 4 vCPUs (Intel Xeon), summing to 33 s.", "Its runs, timed or not, include those on the perfect crystal, and the semilocal search for the defect's structures."]}}